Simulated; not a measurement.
{"formula": "KNaPtF6", "space_group": "P312", "property": "electric field gradients and quadrupole couplings", "method": {"name": "r²SCAN", "program": "dft", "known_error": "In our tests on 74 crystals, 83 quadrupole couplings of various elements lay typically 10% from the measured ones, and within 25% four times in five, though small ones can be far off."}, "notes": ["The gradients are for atoms at rest. Vzz is the tensor's principal value of largest size. A coupling is the size of eQVzz/h, for the isotope's tabulated quadrupole moment Q (Stone, IAEA, INDC(NDS)-0833, 2021).", "Spin–orbit coupling is left out, which can move the gradients at and beside Pt. In our tests it moved some heavy elements' by next to nothing, and Bi's in Bi₂Se₃ by over half.", "The remaining notes are on the crystal's structure and ground state.", "In our tests on compounds of Rh, Ir, Pd, Pt or Au with oxygen or a halogen, the gap in r²SCAN was typically 30 to 50% narrower than HSE06's, which may itself be too wide.", "With spin–orbit coupling a gap in r²SCAN is usually too narrow, so it needn't be nearer the real one than the gap without."], "values": {"sites": {"K": {"Vzz_1e21_V_per_m2": -0.98, "asymmetry": 0.0, "isotope": "39K", "quadrupole_coupling_size_MHz": 1.43, "highest_NQR_line_MHz": 0.715}, "Na": {"Vzz_1e21_V_per_m2": 0.75, "asymmetry": 0.0, "Vzz_axis": "along c", "isotope": "23Na", "quadrupole_coupling_size_MHz": 1.87, "highest_NQR_line_MHz": 0.937}, "Pt": {"Vzz_1e21_V_per_m2": null}, "F": {"Vzz_1e21_V_per_m2": 21.2, "asymmetry": 0.08}}}, "structure": {"cell": {"a": 5.666, "c": 5.498}, "sites": [["K", "1a", 0, 0, 0], ["Na", "1d", "1/3", "2/3", 0.5], ["Pt", "1f", "2/3", "1/3", 0.5], ["F", "6l", 0.386, 0.0454, 0.6987]], "relaxed_in": "r²SCAN", "starting_structure": "a calculated one from the Alexandria database"}, "ground_state": {"method": "r²SCAN", "program": "dft", "energy_above_hull_meV_per_atom": 20, "magnetic_order": "none"}, "notes_on_the_results": {"notes": ["In 10²¹ V/m², Vzz comes out as −1.15 (asymmetry 0.00) at Pt. That isn't given as a value, since it's what is left of large parts that cancel, on which our codes have disagreed."]}, "run_times": {"this_property": ["r²SCAN single point with electric field gradients (9 atoms, 7×7×7 k-mesh): 28 s on 4 vCPUs (Intel Xeon)."]}}